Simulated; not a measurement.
{"film": "HfSi", "face": "HfSi(210)", "precursor": "Hf(CH3O)(MeCp)2(CH3)", "co_reactants": ["SiH3CH3"], "abbreviations": {"MeCpH": "1-methylcyclopentadiene, C6H8", "MeCp": "methylcyclopentadienyl, C6H7"}, "about": "A calculated cycle of thermal atomic layer deposition (ALD), in growth on one face of the film itself, so it says nothing of nucleation on another material. Its values are calculated, and use a measurement only where they say so. The precursor and the process may never have been tried, and volatility wasn't calculated. * marks an adsorbed species, (g) a gas and (s) a solid. Formulas show which atoms are joined, and no multiple bonds.", "caveat": "In rev-vdW-DF2's tests of this slab with Cl, CO and an adatom, a finer k-mesh than the energies' moved an energy of adsorption by up to 0.004 eV (0.2%), a wider cell (where the site was the same) by 0.009 eV (0.5%), and more held layers by 0.07 eV (4.1%), where the percentages are of those energies' mean size.", "series": ["Thermal ALD on HfSi(210) with SiH3CH3, in which the metal's precursor changes", "Thermal ALD on HfSi(210) from Hf(CH3O)(MeCp)2(CH3), in which the co-reactant changes", "Thermal ALD from Hf(CH3O)(MeCp)2(CH3) and SiH3CH3, in which the film or its face changes"], "conditions": "Hf(CH3O)(MeCp)2(CH3) at 10 Pa for 2 s, then SiH3CH3 at 100 Pa for 10 s, each followed by 5 s in vacuum.", "method": {"slab": "The slab was cut from the crystal at rev-vdW-DF2's lattice (a = 6.878, b = 3.778, c = 5.234 Å), and is 6.0 Å thick, with its lowest 42% of atoms held and Si outermost. In rev-vdW-DF2 it had the lowest surface energy of 39 endings of 9 low-index faces that aren't polar, each in its smallest cell, at chemical potentials midway between those of the film's equilibria with its two neighbouring solids.", "dft": "Plane-wave PAW DFT in our DFT code. Each adsorbed fragment and each step was calculated alone on a slab about 11 to 14 Å wide. Learned potentials proposed poses and paths, and rev-vdW-DF2 gave the structures and the adsorbates' harmonic vibrations. r²SCAN+rVV10, optB88-vdW and RPBE are single points on those. optB88-vdW is close kin to rev-vdW-DF2, so their agreement shows little. RPBE has no dispersion, and can leave a molecule unbound on those structures, which acts as a false barrier to its landing, so its kinetics means little for bulky precursors.", "network": "The steps were listed by rule: the loss of each ligand, the scissions of small fragments, chosen transfers of H and of ligands, and the ways to volatile products. A step outside that list may be faster. A metal complex or silane that any of our cycles doses is taken only in the pose in which it lands, even where a step makes it on the face. Some have a form that is lower by 0.2 to about 2 eV, so such a step can be far too slow. A larger ligand breaks down only by the one or two routes that a rough search with the learned potential PET-MAD found easiest, and takes H in one order. That choice matters: for one Ru precursor, adding other cycles' carbon fragments cut the growth 7 to 600 times, and the precursor's own deposition thousands of times.", "rates": "Harmonic transition-state theory, on the adsorbates' own modes less a saddle's lowest, with those under 50 cm⁻¹ raised to that, and ideal gases with their full entropy. There's no tunnelling, and equivalent paths count once. Diffusion and a molecule's landing in its adsorbed state are assumed to have no barrier. An atom joins or leaves a solid, with no barrier, as a bare adatom. On a flat face a lone one usually lies well above the solid, so the last ligand may leave more easily at a real step or island. A metal atom can also do so with one of the face's O, as at a kink, and in a further run with one halogen. Either can give etching, which may or may not be real. Where DFT's layers of a compound film's own elements, or of Al or Zn, gather into islands, atoms also pass straight between those and the solids, which can speed etching as well as growth, though a step's values are a lone adatom's. Other atoms first have to leave theirs.", "simulation": "Our own mean-field rate equations, with 15 sites a nm² and nothing fitted to measurements, ran from the clean face for up to 100 cycles. Residues can go on building up for thousands, so even a growth that isn't marked as still changing may later fall, or stop. By-products never return, one with a metal, Si or B but no C or H leaves no faster than its vapour pressure in that functional allows (where it isn't also a reactant, and the calculated solids and 100 Pa of O2 can make it up; RPBE's is often many powers of ten above the others', and can give false etching), and the face keeps its structure. In a cycle, residues stay on top and block the face, and a solid that their chemical potentials favour is only noted. The precursor was also run by itself, on the steps that all its cycles on this face share, and once more with its metal's carbides, nitrides, oxides and phosphides free to grow and one atomic layer of the film within reach. Any carbon of its own can also become graphite, with no barrier, in a third such run, and in no other. In those three its own O, and its N except on a nitride, are crowded as its other fragments are. No other solid has a surface of its own, so the model can miss the growth of an oxide that ends a real window. The cycles ended sooner only where they repeated exactly, or were very slow to integrate. Any others are marked as still changing if their deposit varied by over 5% plus 0.005 atoms a nm² in the last 30, unless they swing. A swing's mean can depend on the time steps. The metal and each calculated compound of the film's two elements can grow, with no barrier to nucleation or to mixing, though a bare metal atom reaches a compound only through its pure solid, and one atomic layer of the earlier film can react in each cycle, or in the whole of a reactant's run by itself. Many windows rest on that depth. Si or B that nothing takes up stays adsorbed, so its dose limits itself by assumption. Bare foreign adatoms that are under 1e-20 a site name no solid, unless the face also holds islands of them, or bare carbon chains.", "crowding": "A fragment's binding weakens as in DFT's layers of it, or of one with the same two or more atoms other than H, and steeply beyond the densest, which a small cell can make too sharp for a large ligand. Any other, and NH3, is raised by the layer's spreading pressure times its van der Waals footprint, and if it's volatile by at most its binding. Any attraction in DFT's layers is left out, unless single atoms gather into islands. A gas with a calculated vapour pressure counts as volatile above 1e-4 Pa, a sharp switch that can itself start or stop the growth. Only this cycle's own layers lend their curves, so another cycle on this face may crowd the same fragment differently. A molecule that may lie on top of the layer takes almost no room, so one that evaporates slowly can pile up past a layer. A metal complex's saddle is raised as its reactants are, and any other by the mean of its two sides. There are no hydrogen bonds between unlike species, so NH3 and H2O are hindered too much. In 5678 of our rev-vdW-DF2 calculations of a fragment or a saddle in a layer of another, made after this rule was chosen, the mean rise was 0.52 eV, and 0.80 eV by this rule, whose mean error was 0.50 eV (77% of the rises' mean size). 40% of those layers were of O, CO, Cl or F, and 75% on pure metals. A full layer can jam, since a step's products need their whole size in it, which can give a false lack of growth. Growth can be very sensitive to those sizes: making one residue 7% smaller cut one cycle's a hundredfold, and giving fragments that differ only in H their own sizes, in place of one, moved some onsets by over 200 K, in several functionals alike. The model also assumes that H crowds only H, that bare metal atoms crowd only each other, that a co-reactant's own O, N, halogen, Si, B, Al or Zn species crowd only each other (but for O beside a halide or oxide precursor), and that all the rest crowd each other. In DFT's layers those groups do crowd each other. The assumption stands in for a real layer's defects and for reactions on top of it, so the groups' amounts can add up to more than a real face holds. One further run has a single group. Where a layer was calculated in two cells, and its lone fragment binds more strongly in the wider one than in the narrower, that gain is left out, as is any smaller repulsion."}, "checks_against_measurements": ["This model missed our pass mark against published processes (70% of each outcome right, and temperatures within 50 K, better than guessing their median and 75% in order). So did an earlier version, whose cases guided its changes. It ran at its own doses, on flat faces, and is fitted to no case, but wasn't built blind to any. Growth counted, self-limited or not, at any temperature that the paper tried, unless one foreign solid stayed favoured. The figures are rev-vdW-DF2's. Its new cases are too few for a pass. Of 6 processes that grew the metal, it grew it in 3, but all of those are just old cases with one more dose. In 6 that grew an oxide or a nitride, it grew no metal, but nothing else either. For 7 precursors, its temperatures of decomposition were a mean 219 K from the published ones (42% of the absolute temperature; +162 K with its sign), or 120 K (23%; +40 K) if their carbon can become graphite, against 85 K for guessing their median. Many of the published ones are only upper bounds, and one is disputed. On the old cases, which are no test of the changes, it grew the metal in 19 of the 24 that did (RPBE in 4, and rev-vdW-DF2 in 2 if every adsorbate crowds every other), and wrongly in 3 of the 11 that didn't. It was off by 78 K (16%; +58 K) in 18 lowest reported temperatures of growth, against 47 K for guessing, and by 267 K (50%; +255 K) in 8 of decomposition, or 126 K (24%; +37 K) with graphite, against 86 K. Temperatures outside 50 to 650 °C count as those ends, and without graphite 9 of the 15 precursors didn't decompose below 650 °C. Most of the processes that grew the metal burn the ligands of Ru, Rh or Ir, and none confirms the model's growth from a chloride, or of a silicide or an aluminide.", "The model also missed our pass mark on published processes for Co, Cu, Ni, Pt, W and four nitrides, with no silicide or aluminide among them. They were listed beforehand, but the model was then changed after runs on closely related cycles, and a few weren't calculated. In rev-vdW-DF2 it grew the metal in 13 of 15 that did (7 if every adsorbate crowds every other, and 4 in RPBE), though two of those were only a Cu precursor's own decomposition. The count stayed at 13 until more of nitrogen's steps were added, which made it 14, but that came after these results had been seen, so the gain is no test. It grew the metal in just 2 of 12 more that had been set aside as poorer tests. It grew a conducting nitride in 2 of 10 that did, and only from 450 °C. Of 28 that gave an oxide, another nitride or nothing, it wrongly grew the conductor in 11 (4 with that crowding), and nothing in 14. With O₂ or O₃ as the only co-reactant, all 12 processes of Co, Cu, Ni and W really gave oxides, but it gave the metal in 7. It was off by a mean 122 K (23% of the absolute temperature; +89 K with its sign) in 11 lowest reported temperatures of growth, most of all on the nitrides, against 79 K for guessing their median. In 11 temperatures of decomposition, many only bounds and none on Cu or Ni, it was off by 264 K (51%; +264 K), or 135 K (26%; +84 K) with graphite, against 66 K. Those figures count as 650 °C the 2 that didn't grow below that, and the 7 that didn't decompose (1 with graphite).", "Against the tabulated enthalpies of 26 whole reactions of 12 precursors (halides, carbonyls and RuO₄), for each molecule of precursor, the mean absolute error was 1.57 eV (47% of the mean size) in rev-vdW-DF2, 1.59 (47%) in r²SCAN+rVV10, 1.94 (57%) in optB88-vdW and 1.76 (52%) in RPBE. Every one was too far uphill in every method, so the methods' spread doesn't show this error. VASP repeated three of them in all but RPBE, and was a further 0.05 to 0.36 eV uphill (2% to 13% of the error). In rev-vdW-DF2, 93 differences between them of over 0.3 eV (5.1 on average) were 15% off, and 95% had the right sign. So rev-vdW-DF2 missed our pass mark (0.5 eV and 15%). For 3 that burn two precursors' ligands, the mean absolute error was 5.53 eV (8.9% of the mean size) in rev-vdW-DF2, 4.46 (7.1%) in r²SCAN+rVV10, 5.67 (9.1%) in optB88-vdW and 4.88 (7.8%) in RPBE. So rev-vdW-DF2 missed our pass mark (the same).", "Against 15 barriers of small molecules on Ru, Rh, Ir and NiAl, derived from measurements (three are those of functionals that match molecular beams, one of them RPBE), the mean absolute error was 0.41 eV (46% of the mean size) in rev-vdW-DF2, 0.50 (55%) in r²SCAN+rVV10, 0.35 (39%) in optB88-vdW and 0.16 (18%) in RPBE. On average rev-vdW-DF2 put the 7 from the gas 0.56 eV (77%) too low, the 5 splittings on the surface 0.29 eV (31%) too low and the 3 recombinations 0.28 eV (22%) too high. In rev-vdW-DF2, 29 differences between them of over 0.2 eV (0.87 on average) were 58% off, and 86% had the right sign. So rev-vdW-DF2 missed our pass mark (0.2 eV and 25%, with differences under 50% off and 85% right in sign). RPBE met it. Trends between faces are barely tested. No measured case had a halogen, a precursor or a large ligand, or was on Mo or a silicide.", "Against 9 binding energies of H, O and small molecules on Ru, Rh and Ir, derived from measurements, the mean absolute error was 0.33 eV (29% of the mean size) in rev-vdW-DF2, 0.49 (43%) in r²SCAN+rVV10, 0.33 (29%) in optB88-vdW and 0.29 (25%) in RPBE. In rev-vdW-DF2, all of them were too strong. RPBE's error is mostly that of NH₃ and two alkanes, which it binds too weakly or not at all. In rev-vdW-DF2, 7 differences between them of over 0.2 eV (0.61 on average) were 25% off, and 100% had the right sign. So rev-vdW-DF2 missed our pass mark (0.2 eV and 25%, with differences under 50% off and 85% right in sign). Trends between faces are barely tested. No measured case had a halogen, a precursor or a large ligand, or was on Mo or a compound."], "this_network": {"fragments": 99, "steps": {"with a saddle": 149, "with an estimated top": 3}, "layers": 15}, "how_steps_are_given": "Each functional's list is the reaction energy and the barrier (electronic, in eV), and log10 of the rate constant per second at 200, 300 and 400 °C. All are for the bare face, and count from reactants that lie apart, so crowding changes them. A rate is the constant times each reactant's coverage, and a landing's is for one site at its dose's pressure. The bonds and the prefactor are rev-vdW-DF2's, and the prefactor goes with the electronic barrier at 300 °C. The lists of fastest steps rank only scissions, chosen transfers and desorption, and not additions or most other reverse steps, which may be faster.", "cycle": {"simulation": "rev-vdW-DF2's at 400 °C", "outcome": "no growth of HfSi, with solid SiC favoured", "route": "A closed route for one unit of film, which doesn't run at any useful rate. It's pieced together from the commonest steps in any of that simulation's cycles, with a preference for taking up a co-reactant and for ordinary by-products.", "net": {"reaction": "Hf(CH3O)(MeCp)2(CH3)(g) + SiH3CH3(g) → HfSi(s) + 2 cyclo[C(CH2)CHCHCHCH](g) + HCHO(g) + 2 H2(g) + 2 CH4(g)", "electronic energy, and free energy at 200, 300 and 400 °C with each gas at 1 bar, in eV": {"rev-vdW-DF2": [4.66, 1.06, 0.41, -0.25], "r²SCAN+rVV10": [5.29, 1.69, 1.04, 0.38], "optB88-vdW": [4.89, 1.29, 0.63, -0.02], "RPBE": [3.67, 0.07, -0.59, -1.24]}, "agreement": "The functionals disagree on the sign at 300 °C, where they differ by up to 1.63 eV, or 244% of its mean size."}, "doses": [{"dose": "Hf(CH3O)(MeCp)2(CH3)", "sum": "Hf(CH3O)(MeCp)2(CH3)(g) + Si* → HfSi(s) + 2 cyclo[C(CH2)CHCHCHCH](g) + HCHO(g) + H2(g) + CH4(g)", "steps": [{"step": "Hf(CH3O)(MeCp)2(CH3)(g) → Hf(CH3O)(MeCp)2(CH3)*", "rev-vdW-DF2": [-1.9, 0.0, 3.6, 3.6, 3.5], "r²SCAN+rVV10": [-2.08, 0.0, 3.6, 3.6, 3.5], "optB88-vdW": [-2.05, 0.0, 3.6, 3.6, 3.5], "RPBE": [0.29, 0.29, -8.7, -8.0, -7.4]}, {"step": "Hf(CH3O)(MeCp)2(CH3)* → Hf(CH3O)(MeCp)(CH3)* + (MeCp)*", "note": "Its top is the highest of several saddles.", "rev-vdW-DF2": [-1.18, 0.99, 5.1, 6.8, 7.9], "r²SCAN+rVV10": [-1.12, 1.06, 4.3, 6.1, 7.4], "optB88-vdW": [-1.06, 0.94, 5.5, 7.1, 8.3], "RPBE": [-1.05, 1.01, 4.9, 6.6, 7.8], "bonds_at_the_saddle": "Hf–C 3.22 Å", "log10_prefactor": 15.5}, {"step": "Hf(CH3O)(MeCp)(CH3)* → Hf(CH3O)(MeCp)* + CH3*", "rev-vdW-DF2": [0.54, 0.9, 3.5, 5.1, 6.3], "r²SCAN+rVV10": [0.62, 1.02, 2.2, 4.1, 5.4], "optB88-vdW": [0.64, 0.94, 3.1, 4.8, 6.0], "RPBE": [0.54, 0.98, 2.6, 4.4, 5.7], "bonds_at_the_saddle": "Hf–C 3.27 Å", "log10_prefactor": 13.1}, {"step": "Hf(CH3O)(MeCp)* → Hf(MeCp)* + CH3O*", "rev-vdW-DF2": [1.05, 1.7, -4.9, -1.7, 0.6], "r²SCAN+rVV10": [1.22, 1.9, -6.9, -3.4, -0.9], "optB88-vdW": [1.05, 1.68, -4.6, -1.4, 0.8], "RPBE": [0.77, 1.55, -3.2, -0.3, 1.7], "bonds_at_the_saddle": "Hf–O 4.12 Å", "log10_prefactor": 13.3}, {"step": "Hf(MeCp)* → Hf(cyclo[C(CH2)CHCHCHCH])* + H*", "rev-vdW-DF2": [0.05, 0.71, 6.0, 7.0, 7.8], "r²SCAN+rVV10": [-0.01, 0.73, 5.8, 6.9, 7.6], "optB88-vdW": [0.08, 0.77, 5.4, 6.5, 7.4], "RPBE": [0.21, 0.97, 3.2, 4.7, 5.8], "bonds_at_the_saddle": "C–H 1.64 Å", "log10_prefactor": 13.3}, {"step": "Hf(cyclo[C(CH2)CHCHCHCH])* → Hf* + cyclo[C(CH2)CHCHCHCH]*", "rev-vdW-DF2": [1.7, 2.76, -16.0, -11.0, -7.4], "r²SCAN+rVV10": [2.1, 3.17, -20.4, -14.5, -10.4], "optB88-vdW": [1.71, 2.7, -15.4, -10.4, -6.9], "RPBE": [2.04, 3.02, -18.8, -13.2, -9.3], "bonds_at_the_saddle": "Hf–C 3.55 Å", "log10_prefactor": 13.3}, {"step": "(MeCp)* → cyclo[C(CH2)CHCHCHCH]* + H*", "rev-vdW-DF2": [0.27, 1.03, 2.9, 4.5, 5.7], "r²SCAN+rVV10": [0.28, 1.1, 2.1, 3.9, 5.1], "optB88-vdW": [0.34, 1.11, 2.0, 3.8, 5.1], "RPBE": [0.5, 1.3, 0.0, 2.2, 3.7], "bonds_at_the_saddle": "C–H 1.70 Å", "log10_prefactor": 13.6}, {"step": "cyclo[C(CH2)CHCHCHCH]* → cyclo[C(CH2)CHCHCHCH](g)", "times": "2", "rev-vdW-DF2": [2.49, 2.49, -7.2, -2.7, 0.4], "r²SCAN+rVV10": [2.63, 2.63, -8.7, -4.0, -0.7], "optB88-vdW": [2.45, 2.45, -6.8, -2.4, 0.7], "RPBE": [1.21, 1.21, 6.4, 8.5, 10.0], "log10_prefactor": 19.2}, {"step": "CH3O* → HCHO* + H*", "rev-vdW-DF2": [0.56, 1.4, -1.4, 0.8, 2.5], "r²SCAN+rVV10": [0.54, 1.48, -2.3, 0.1, 1.9], "optB88-vdW": [0.67, 1.49, -2.4, 0.0, 1.8], "RPBE": [0.94, 1.83, -6.1, -3.0, -0.8], "bonds_at_the_saddle": "C–H 1.71 Å", "log10_prefactor": 13.1}, {"step": "HCHO* → HCHO(g)", "rev-vdW-DF2": [1.9, 1.9, -2.4, 1.0, 3.3], "r²SCAN+rVV10": [2.08, 2.08, -4.3, -0.6, 2.0], "optB88-vdW": [1.89, 1.89, -2.3, 1.1, 3.4], "RPBE": [1.2, 1.2, 5.1, 7.2, 8.6], "log10_prefactor": 17.7}, {"step": "CH3* + H* → CH4*", "rev-vdW-DF2": [-0.56, 0.55, 8.2, 9.2, 10.0], "r²SCAN+rVV10": [-0.59, 0.57, 8.0, 9.0, 9.8], "optB88-vdW": [-0.64, 0.49, 8.8, 9.7, 10.4], "RPBE": [-0.9, 0.29, 10.9, 11.5, 11.9], "bonds_at_the_saddle": "C–H 1.72 Å", "log10_prefactor": 14.1}, {"step": "CH4* → CH4(g)", "rev-vdW-DF2": [0.3, 0.3, 11.5, 11.9, 12.1], "r²SCAN+rVV10": [0.36, 0.36, 10.8, 11.3, 11.6], "optB88-vdW": [0.32, 0.32, 11.3, 11.7, 12.0], "RPBE": [-0.07, 0.0, 13.0, 13.1, 13.1], "log10_prefactor": 14.5}, {"step": "2 H* → H2*", "rev-vdW-DF2": [0.09, 0.67, 6.5, 7.7, 8.6], "r²SCAN+rVV10": [0.1, 0.71, 6.1, 7.4, 8.3], "optB88-vdW": [0.05, 0.66, 6.6, 7.8, 8.6], "RPBE": [-0.03, 0.62, 7.1, 8.2, 9.0], "bonds_at_the_saddle": "H–H 1.29 Å", "log10_prefactor": 13.6}, {"step": "H2* → H2(g)", "rev-vdW-DF2": [0.38, 0.38, 11.0, 11.6, 11.9], "r²SCAN+rVV10": [0.44, 0.44, 10.4, 11.1, 11.5], "optB88-vdW": [0.37, 0.37, 11.2, 11.7, 12.1], "RPBE": [0.18, 0.18, 13.0, 13.1, 13.1], "log10_prefactor": 14.9}, {"step": "Hf* → Hf(s)", "reaction_energy_eV": {"rev-vdW-DF2": -1.46, "r²SCAN+rVV10": -1.71, "optB88-vdW": -1.49, "RPBE": -1.51}}, {"step": "Hf(s) + Si* → HfSi(s)", "reaction_energy_eV": {"rev-vdW-DF2": -1.74, "r²SCAN+rVV10": -1.95, "optB88-vdW": -1.7, "RPBE": -1.73}}]}, {"dose": "SiH3CH3", "sum": "SiH3CH3(g) → H2(g) + CH4(g) + Si*", "steps": [{"step": "SiH3CH3(g) → SiH3CH3*", "rev-vdW-DF2": [-1.26, 0.0, 5.1, 5.0, 5.0], "r²SCAN+rVV10": [-1.35, 0.0, 5.1, 5.0, 5.0], "optB88-vdW": [-1.2, 0.0, 5.1, 5.0, 5.0], "RPBE": [-0.49, 0.0, 5.1, 5.0, 4.9]}, {"step": "SiH3CH3* → SiH2CH3* + H*", "rev-vdW-DF2": [-0.11, 0.19, 11.6, 11.9, 12.1], "r²SCAN+rVV10": [-0.12, 0.21, 11.4, 11.7, 11.9], "optB88-vdW": [-0.04, 0.21, 11.4, 11.7, 11.9], "RPBE": [-0.06, 0.2, 11.5, 11.8, 12.0], "bonds_at_the_saddle": "Si–H 1.87 Å", "log10_prefactor": 13.6}, {"step": "SiH2CH3* → SiHCH3* + H*", "rev-vdW-DF2": [0.12, 0.27, 10.8, 11.2, 11.6], "r²SCAN+rVV10": [0.17, 0.31, 10.4, 10.9, 11.3], "optB88-vdW": [0.13, 0.3, 10.5, 11.0, 11.3], "RPBE": [0.16, 0.3, 10.6, 11.0, 11.4], "bonds_at_the_saddle": "Si–H 2.00 Å", "log10_prefactor": 13.7}, {"step": "SiHCH3* → SiCH3* + H*", "rev-vdW-DF2": [0.52, 0.57, 8.2, 9.2, 9.9], "r²SCAN+rVV10": [0.55, 0.6, 7.9, 8.9, 9.6], "optB88-vdW": [0.6, 0.62, 7.6, 8.7, 9.4], "RPBE": [0.64, 0.64, 7.3, 8.5, 9.3], "bonds_at_the_saddle": "Si–H 2.17 Å", "log10_prefactor": 14.1}, {"step": "SiCH3* → CH3* + Si*", "rev-vdW-DF2": [0.18, 0.69, 5.4, 6.6, 7.5], "r²SCAN+rVV10": [0.19, 0.78, 4.5, 5.8, 6.8], "optB88-vdW": [0.23, 0.68, 5.5, 6.7, 7.5], "RPBE": [0.41, 0.76, 4.7, 6.0, 6.9], "bonds_at_the_saddle": "C–Si 2.55 Å", "log10_prefactor": 12.7}, {"step": "CH3* + H* → CH4*", "values": "as above"}, {"step": "CH4* → CH4(g)", "values": "as above"}, {"step": "2 H* → H2*", "values": "as above"}, {"step": "H2* → H2(g)", "values": "as above"}]}]}, "competing_reactions": {"fastest_steps_of_each_reactant_and_ligand": {"Hf(CH3O)(MeCp)2(CH3)*": [{"step": "Hf(CH3O)(MeCp)2(CH3)* → Hf(MeCp)2(CH3)* + CH3O*", "note": "Its top is the highest of several saddles.", "rev-vdW-DF2": [-0.1, 0.37, 8.8, 9.4, 9.9], "r²SCAN+rVV10": [0.01, 0.38, 8.6, 9.3, 9.7], "optB88-vdW": [0.05, 0.38, 8.6, 9.3, 9.8], "RPBE": [0.04, 0.44, 7.9, 8.7, 9.3], "bonds_at_the_saddle": "Hf–O 3.04 Å", "log10_prefactor": 12.6}, {"step": "Hf(CH3O)(MeCp)2(CH3)* → Hf(CH3O)(MeCp)2* + CH3*", "rev-vdW-DF2": [-0.28, 0.63, 6.4, 7.6, 8.4], "r²SCAN+rVV10": [-0.27, 0.65, 6.3, 7.5, 8.3], "optB88-vdW": [-0.16, 0.63, 6.5, 7.6, 8.5], "RPBE": [-0.06, 0.69, 5.8, 7.1, 8.0], "bonds_at_the_saddle": "Hf–C 2.87 Å", "log10_prefactor": 13.2}, {"step": "Hf(CH3O)(MeCp)2(CH3)* → Hf(CH3O)(MeCp)(CH3)* + (MeCp)*", "values": "as above"}, {"step": "Hf(CH3O)(MeCp)2(CH3)* → Hf(CH3O)(MeCp)2(CH3)(g)", "rev-vdW-DF2": [1.9, 1.9, 2.0, 5.3, 7.7], "r²SCAN+rVV10": [2.08, 2.08, 0.1, 3.8, 6.3], "optB88-vdW": [2.05, 2.05, 0.4, 4.1, 6.6], "RPBE": [-0.29, 0.0, 13.0, 13.1, 13.1], "log10_prefactor": 22.1}], "SiH3CH3*": [{"step": "SiH3CH3* → SiH2CH3* + H*", "values": "as above"}, {"step": "SiH3CH3* → SiH3CH3(g)", "rev-vdW-DF2": [1.26, 1.26, 3.7, 5.9, 7.5], "r²SCAN+rVV10": [1.35, 1.35, 2.7, 5.1, 6.8], "optB88-vdW": [1.2, 1.2, 4.3, 6.5, 7.9], "RPBE": [0.49, 0.49, 11.9, 12.7, 13.1], "log10_prefactor": 17.0}, {"step": "SiH3CH3* → SiH3* + CH3*", "rev-vdW-DF2": [0.5, 1.12, 1.0, 3.0, 4.4], "r²SCAN+rVV10": [0.51, 1.16, 0.5, 2.6, 4.1], "optB88-vdW": [0.6, 1.18, 0.3, 2.4, 3.9], "RPBE": [0.77, 1.29, -0.9, 1.5, 3.1], "bonds_at_the_saddle": "C–Si 2.12 Å", "log10_prefactor": 12.8}], "CH3*": [{"step": "CH3* → CH2* + H*", "rev-vdW-DF2": [-0.16, 0.82, 5.8, 7.1, 8.0], "r²SCAN+rVV10": [-0.17, 0.91, 4.8, 6.3, 7.3], "optB88-vdW": [-0.16, 0.85, 5.5, 6.8, 7.8], "RPBE": [-0.04, 0.89, 5.0, 6.4, 7.4], "bonds_at_the_saddle": "C–H 1.71 Å", "log10_prefactor": 14.3}, {"step": "CH3* → CH3(g)", "rev-vdW-DF2": [1.97, 1.97, -3.1, 0.3, 2.7], "r²SCAN+rVV10": [1.85, 1.85, -1.8, 1.4, 3.6], "optB88-vdW": [1.88, 1.88, -2.2, 1.1, 3.4], "RPBE": [1.33, 1.33, 3.6, 5.9, 7.5], "log10_prefactor": 17.6}], "(MeCp)*": [{"step": "(MeCp)* → cyclo[C(CH2)CHCHCHCH]* + H*", "values": "as above"}], "CH3O*": [{"step": "CH3O* → CH3* + O*", "rev-vdW-DF2": [-0.91, 1.31, -0.5, 1.8, 3.5], "r²SCAN+rVV10": [-1.04, 1.29, -0.2, 2.1, 3.7], "optB88-vdW": [-0.85, 1.32, -0.5, 1.8, 3.4], "RPBE": [-0.4, 1.66, -4.2, -1.2, 0.9], "bonds_at_the_saddle": "C–O 1.96 Å", "log10_prefactor": 13.4}, {"step": "CH3O* → HCHO* + H*", "values": "as above"}]}, "the_precursor_alone": {"about": "One dose and purge of the precursor on the clean face at 400 °C, in rev-vdW-DF2's simulation.", "gases_given_off_less_taken_up_per_nm2": {"H2(g)": 5.7, "Hf(CH3O)(MeCp)2(CH3)(g)": -1.1, "CO(g)": 0.28, "CH4(g)": 0.14, "cyclo[C(CH2)CHCHCHCH](g)": 0.015}, "left_on_each_nm2": {"Hf(cyclo[C(CH2)CHCHCHCH])*": 1.1, "CCHC*": 1.1, "O*": 0.79, "CHCHCCHC*": 0.5, "C2*": 0.43, "CCHCC*": 0.35}, "one_of_its_routes": "Hf(CH3O)(MeCp)2(CH3)(g) → Hf(cyclo[C(CH2)CHCHCHCH])* + CHCHCCHC* + 2/3 CCHC* + 31/6 H2(g) + 1/2 C2* + O*", "steps": [{"step": "Hf(CH3O)(MeCp)2(CH3)(g) → Hf(CH3O)(MeCp)2(CH3)*", "values": "as above"}, {"step": "Hf(CH3O)(MeCp)2(CH3)* → Hf(MeCp)2(CH3)* + CH3O*", "values": "as above"}, {"step": "Hf(MeCp)2(CH3)* → Hf(MeCp)(CH3)* + (MeCp)*", "rev-vdW-DF2": [-0.48, 0.35, 9.2, 9.8, 10.3], "r²SCAN+rVV10": [-0.41, 0.37, 9.0, 9.7, 10.2], "optB88-vdW": [-0.46, 0.31, 9.6, 10.2, 10.6], "RPBE": [-0.84, 0.3, 9.8, 10.3, 10.7], "bonds_at_the_saddle": "Hf–C 2.85 Å", "log10_prefactor": 12.9}, {"step": "(MeCp)* → cyclo[C(CH2)CHCHCHCH]* + H*", "values": "as above"}, {"step": "cyclo[C(CH2)CHCHCHCH]* → cyclo[C(CH)CHCHCHCH]* + H*", "rev-vdW-DF2": [0.43, 1.11, 2.5, 4.4, 5.6], "r²SCAN+rVV10": [0.44, 1.18, 1.8, 3.7, 5.1], "optB88-vdW": [0.49, 1.2, 1.6, 3.6, 5.0], "RPBE": [0.7, 1.33, 0.2, 2.4, 4.0], "bonds_at_the_saddle": "C–H 1.60 Å", "log10_prefactor": 14.1}, {"step": "cyclo[C(CH)CHCHCHCH]* → cyclo[C(C)CHCHCHCH]* + H*", "rev-vdW-DF2": [0.24, 0.8, 5.8, 7.0, 8.0], "r²SCAN+rVV10": [0.26, 0.87, 5.0, 6.4, 7.4], "optB88-vdW": [0.23, 0.83, 5.5, 6.8, 7.8], "RPBE": [0.3, 0.86, 5.2, 6.6, 7.6], "bonds_at_the_saddle": "C–H 1.67 Å", "log10_prefactor": 14.1}, {"step": "cyclo[C(C)CHCHCHCH]* → CHCHC(C)CHCH*", "rev-vdW-DF2": [0.5, 1.36, 0.1, 2.4, 4.0], "r²SCAN+rVV10": [0.45, 1.39, -0.2, 2.1, 3.8], "optB88-vdW": [0.57, 1.47, -1.0, 1.4, 3.2], "RPBE": [0.75, 1.65, -2.9, -0.1, 1.9], "bonds_at_the_saddle": "C–C 2.21 Å", "log10_prefactor": 14.3}, {"step": "CHCHC(C)CHCH* → CHCHCCHCH* + C*", "rev-vdW-DF2": [0.15, 0.8, 4.9, 6.3, 7.4], "r²SCAN+rVV10": [0.25, 0.93, 3.5, 5.2, 6.4], "optB88-vdW": [0.07, 0.76, 5.3, 6.7, 7.7], "RPBE": [0.37, 0.92, 3.6, 5.3, 6.5], "bonds_at_the_saddle": "C–C 1.84 Å", "log10_prefactor": 13.4}, {"step": "CHCHCCHCH* → CHCHCCHC* + H*", "rev-vdW-DF2": [0.15, 0.97, 3.9, 5.5, 6.7], "r²SCAN+rVV10": [0.18, 1.02, 3.4, 5.1, 6.3], "optB88-vdW": [0.18, 1.04, 3.3, 5.0, 6.2], "RPBE": [0.18, 1.05, 3.1, 4.8, 6.0], "bonds_at_the_saddle": "C–H 1.68 Å", "log10_prefactor": 14.1}, {"step": "2 C* → C2*", "times": "1/2", "rev-vdW-DF2": [-0.84, 0.83, 4.7, 6.2, 7.3], "r²SCAN+rVV10": [-1.08, 0.84, 4.5, 6.1, 7.2], "optB88-vdW": [-0.7, 0.85, 4.5, 6.1, 7.1], "RPBE": [-1.08, 0.67, 6.4, 7.6, 8.4], "bonds_at_the_saddle": "C–C 2.42 Å", "log10_prefactor": 13.5}, {"step": "Hf(MeCp)(CH3)* + CH3O* → Hf(CH3O)(MeCp)(CH3)*", "rev-vdW-DF2": [-0.6, 0.68, 4.4, 5.7, 6.5], "r²SCAN+rVV10": [-0.71, 0.7, 4.2, 5.4, 6.3], "optB88-vdW": [-0.64, 0.68, 4.4, 5.6, 6.5], "RPBE": [-0.25, 1.09, 0.1, 2.0, 3.4], "bonds_at_the_saddle": "Hf–O 3.09 Å", "log10_prefactor": 11.6}, {"step": "Hf(CH3O)(MeCp)(CH3)* → Hf(CH3O)(MeCp)* + CH3*", "values": "as above"}, {"step": "Hf(CH3O)(MeCp)* → Hf(MeCp)* + CH3O*", "values": "as above"}, {"step": "Hf(MeCp)* → Hf(cyclo[C(CH2)CHCHCHCH])* + H*", "values": "as above"}, {"step": "CH3O* → CH3* + O*", "values": "as above"}, {"step": "CH3* → CH2* + H*", "times": "2", "values": "as above"}, {"step": "CH2* → CH* + H*", "times": "2", "rev-vdW-DF2": [0.26, 0.97, 3.9, 5.5, 6.6], "r²SCAN+rVV10": [0.28, 1.06, 2.9, 4.7, 6.0], "optB88-vdW": [0.25, 1.0, 3.5, 5.2, 6.4], "RPBE": [0.31, 0.99, 3.6, 5.3, 6.5], "bonds_at_the_saddle": "C–H 1.73 Å", "log10_prefactor": 14.0}, {"step": "2 CH* → C2H2*", "times": "2/3", "rev-vdW-DF2": [-0.03, 1.25, -0.3, 2.0, 3.6], "r²SCAN+rVV10": [0.04, 1.36, -1.5, 1.1, 2.8], "optB88-vdW": [0.06, 1.3, -0.9, 1.5, 3.2], "RPBE": [0.01, 1.3, -0.9, 1.6, 3.3], "bonds_at_the_saddle": "C–C 2.31 Å", "log10_prefactor": 13.0}, {"step": "C2H2* → CHC* + H*", "times": "2/3", "rev-vdW-DF2": [0.55, 1.28, 1.8, 3.9, 5.4], "r²SCAN+rVV10": [0.55, 1.44, 0.1, 2.5, 4.2], "optB88-vdW": [0.54, 1.22, 2.5, 4.5, 5.9], "RPBE": [0.58, 1.33, 1.2, 3.4, 5.0], "bonds_at_the_saddle": "C–H 2.06 Å", "log10_prefactor": 15.2}, {"step": "CHC* + CH* → CHCHC*", "times": "2/3", "rev-vdW-DF2": [-0.7, 0.97, 2.8, 4.6, 5.9], "r²SCAN+rVV10": [-0.64, 1.12, 1.2, 3.3, 4.8], "optB88-vdW": [-0.69, 0.97, 2.8, 4.6, 5.9], "RPBE": [-0.67, 0.95, 3.0, 4.8, 6.1], "bonds_at_the_saddle": "C–C 2.09 Å", "log10_prefactor": 13.2}, {"step": "CHCHC* → CCHC* + H*", "times": "2/3", "rev-vdW-DF2": [0.61, 1.24, 1.4, 3.4, 4.9], "r²SCAN+rVV10": [0.67, 1.32, 0.6, 2.8, 4.4], "optB88-vdW": [0.61, 1.28, 0.9, 3.1, 4.6], "RPBE": [0.65, 1.25, 1.3, 3.4, 4.9], "bonds_at_the_saddle": "C–H 1.62 Å", "log10_prefactor": 14.4}, {"step": "2 H* → H2*", "times": "31/6", "values": "as above"}, {"step": "H2* → H2(g)", "times": "31/6", "values": "as above"}]}, "by_thermodynamics": {"about": "Each reactant's most favourable overall reaction by itself or with the film, whatever its rate, among the calculated solids and this network's gases, by rev-vdW-DF2's free energy at 300 °C.", "Hf(CH3O)(MeCp)2(CH3)": {"reaction": "27 HfSi(s) + Hf(CH3O)(MeCp)2(CH3)(g) → 27/2 HfSi2(s) + 1/2 HfO2(s) + 14 HfC(s) + 10 H2(g)", "electronic energy, and free energy at 200, 300 and 400 °C with each gas at 1 bar, in eV": {"rev-vdW-DF2": [-8.3, -15.6, -16.57, -17.59], "r²SCAN+rVV10": [-7.45, -14.75, -15.72, -16.74], "optB88-vdW": [-9.36, -16.67, -17.63, -18.65], "RPBE": [-2.41, -9.72, -10.68, -11.7]}, "agreement": "The functionals agree on the sign at 300 °C, where they differ by up to 6.95 eV, or 46% of its mean size."}, "SiH3CH3": {"reaction": "3 HfSi(s) + SiH3CH3(g) → 2 HfSi2(s) + HfC(s) + 3 H2(g)", "electronic energy, and free energy at 200, 300 and 400 °C with each gas at 1 bar, in eV": {"rev-vdW-DF2": [-0.06, -1.36, -1.55, -1.76], "r²SCAN+rVV10": [0.24, -1.06, -1.26, -1.46], "optB88-vdW": [0.0, -1.3, -1.49, -1.7], "RPBE": [0.7, -0.6, -0.8, -1.0]}, "agreement": "The functionals agree on the sign at 300 °C, where they differ by up to 0.75 eV, or 59% of its mean size."}}, "decomposition_in_the_gas": {"method": "Single points in Gaussian bases in our DFT code, on PBE0-D3(BJ) structures, for the single steps that a search with the learned potential OrbMol-v2 found likeliest. Saddles have transition-state theory's rates, and bonds that break without one a ceiling, from rejoining at every collision. The rates are for 10 Pa of the vapour in 100 Pa of N2, and are forward ones alone, so less is lost where the products rejoin. Surfaces, chains and routes of several steps aren't counted, and can be far faster. Against 5 measured rates of silanes' and aluminium alkyls' eliminations at high pressure, the rates were off by a mean factor of 18.1 in ωB97M-V, 19.8 in PBE0-D3(BJ) and 86.0 in r²SCAN-D4. As free-energy barriers, in ωB97M-V, 8 differences between them of over 0.2 eV (0.68 on average) were 29% off, and 100% had the right sign. So ωB97M-V missed our pass mark (tenfold, with differences under 50% off and 85% right in sign). No transition metal's rate was checked, nor the slowing at low pressure. These rates aren't in the simulation.", "Hf(CH3O)(MeCp)2(CH3)": {"fastest_at_400_°C": "Hf(CH3O)(MeCp)2(CH3) → Hf(HCHO)(MeCp)2 + CH4", "log10 of the calculated channels' forward rate per second at 200, 300 and 400 °C": {"ωB97M-V": [-6.5, -3.2, -0.9], "PBE0-D3(BJ)": [-4.5, -1.6, 0.5], "r²SCAN-D4": [-4.0, -1.2, 0.8], "ωB97M(2)": [-5.5, -2.4, -0.2]}}, "SiH3CH3": {"fastest_at_400_°C": "SiH3CH3 → SiHCH3 + H2", "doubts": ["This molecule is one of the check's. At 915 °C and high pressure, ωB97M-V's rate for single molecules is 1.8 times too slow."], "log10 of the calculated channels' forward rate per second at 200, 300 and 400 °C": {"ωB97M-V": [-14.1, -9.2, -5.7], "PBE0-D3(BJ)": [-12.9, -8.2, -4.9], "r²SCAN-D4": [-12.6, -7.9, -4.7], "ωB97M(2)": [-15.1, -10.0, -6.4], "CCSD(T)": [-14.6, -9.5, -6.0]}}}}, "simulated_growth": {"about": "Simulated every 25 °C. Growth is the metal's atoms a nm² in the last cycle, and counts from 0.15. It's unlimited, as in chemical vapour deposition, if it's over 30 or if a dose of the precursor by itself still deposits over a quarter as much after 200 to 1,900 s of it, on the shared steps, which lack any traps or routes that this cycle's add. That deposit may then still be changing, by tenfold or more. What one reactant deposits otherwise is named at about that share, and etching is a net loss of the metal. Such rates assume an endless supply of gas. Self-limited growth needn't be saturated, since the cycle may clear the residues that stop a reactant by itself. A window is where growth is self-limited, the metal's share of the deposit is within 9 at.% of the film's, the precursor doesn't go on depositing with its residues, and no foreign solid is named. One is named only if it's favoured at the end of every dose (in unlimited growth, of the precursor's), among the elements and the incomplete set of compounds, nearly all binary, that were calculated. The face also has to hold over one atom a nm² of each of its foreign elements, even if only in whole ligands, so a solid may be favoured within a window too. Of several, the one that gains most for each of its atoms is named, though another may be more stable. All four functionals put every checked deposition from a halide, a carbonyl or RuO4 too far uphill, by about half of its enthalpy's mean size, so a lack of growth, or etching, may be false even where they agree.", "doubt": "The precursor's carbon has no sink in the model's main runs, so any that stays shuts the face, and limits the growth by assumption. A lack of deposition by the precursor alone, or a window's upper end, is therefore no sign that it's stable. In the other limit, if its carbon can also become graphite with no barrier, which may be too easy, the precursor alone first goes on depositing at 650 °C in rev-vdW-DF2. Only bare C atoms and chains become graphite, so any other fragments can jam the face, and delay that by over 100 K.", "rev-vdW-DF2": {"outcomes": {"50 to 650 °C": "no growth of HfSi, with solid SiC favoured"}, "°C": [100, 150, 200, 250, 300, 350, 400], "Hf in a cycle": [0, 0, 0, 0, 0, 0, 0], "Si in a cycle": [0, 0, 0, 0, 0, 0, 0], "Hf from the precursor alone, with no sink for its carbon": [0, 0, 0, 0, 0, 0, 0], "Hf from the precursor alone, if its residues can form solids, and its carbon graphite, with no barrier": [0, 0, 0, 0, 0, 0, 0], "C left in broken ligands by its first dose": [5.8, 6.2, 7.4, 7.6, 8.4, 13, 14], "at_400_°C_where_the_cycles_give_no_growth": {"left_on_each_nm2": {"Si*": 15, "CCHCC*": 1.3, "Hf(cyclo[C(CH2)CHCHCHCH])*": 1.1, "CCHC*": 0.95}, "most_limiting_step": "Hf(cyclo[C(CH2)CHCHCHCH])* → Hf* + cyclo[C(CH2)CHCHCHCH]*, in the dose and purge of SiH3CH3. Its barrier on the bare face is 2.76 eV. Made ten times faster both ways, it raises the growth a few cycles later from 1e-06 to 9.9e-06, the most of 23 tried that pile up no residue. Over the last 20 of 200 more cycles the mean growth is 9.9e-06 with that haste, and 1e-06 without. It makes a bare adatom, which real growth may not need."}}, "r²SCAN+rVV10": {"outcomes": {"50 to 650 °C": "no growth of HfSi, with solid SiC favoured"}, "°C": [100, 150, 200, 250, 300, 350, 400], "Hf in a cycle": [0, 0, 0, 0, 0, 0, 0], "Si in a cycle": [0, 0, 0, 0, 0, 0, 0], "Hf from the precursor alone, with no sink for its carbon": [0, 0, 0, 0, 0, 0, 0], "Hf from the precursor alone, if its residues can form solids, and its carbon graphite, with no barrier": [0, 0, 0, 0, 0, 0, 0], "C left in broken ligands by its first dose": [4.0, 6.2, 6.4, 7.4, 7.5, 7.8, 11], "at_400_°C_where_the_cycles_give_no_growth": {"left_on_each_nm2": {"Si*": 15, "CCHC*": 1.3, "Hf(cyclo[C(CH2)CHCHCHCH])*": 1.1, "O*": 1.0}}}, "optB88-vdW": {"outcomes": {"50 to 650 °C": "no growth of HfSi, with solid SiC favoured"}, "°C": [100, 150, 200, 250, 300, 350, 400], "Hf in a cycle": [0, 0, 0, 0, 0, 0, 0], "Si in a cycle": [0, 0, 0, 0, 0, 0, 0], "Hf from the precursor alone, with no sink for its carbon": [0, 0, 0, 0, 0, 0, 0], "Hf from the precursor alone, if its residues can form solids, and its carbon graphite, with no barrier": [0, 0, 0, 0, 0, 0, 0], "C left in broken ligands by its first dose": [2.7, 4.1, 4.5, 5.8, 7.5, 12, 15], "at_400_°C_where_the_cycles_give_no_growth": {"left_on_each_nm2": {"Si*": 15, "Hf(cyclo[C(CH2)CHCHCHCH])*": 1.1, "O*": 1.1, "C2*": 1.0}, "most_limiting_step": "Hf(cyclo[C(CH2)CHCHCHCH])* → Hf* + cyclo[C(CH2)CHCHCHCH]*, in the dose and purge of SiH3CH3. Its barrier on the bare face is 2.70 eV. Made ten times faster both ways, it raises the growth a few cycles later from 3e-06 to 2.9e-05, the most of 23 tried that pile up no residue. Over the last 20 of 200 more cycles the mean growth is 2.9e-05 with that haste, and 3e-06 without. It makes a bare adatom, which real growth may not need."}}, "RPBE": {"outcomes": {"50 to 650 °C": "no growth of HfSi"}, "°C": [100, 150, 200, 250, 300, 350, 400], "Hf in a cycle": [0, 0, 0, 0, 0, 0, 0], "Si in a cycle": [0, 0, 0, 0, 0, 0, 0], "Hf from the precursor alone, with no sink for its carbon": [0, 0, 0, 0, 0, 0, 0], "Hf from the precursor alone, if its residues can form solids, and its carbon graphite, with no barrier": [0, 0, 0, 0, 0, 0, 0], "C left in broken ligands by its first dose": [0, 0, 0, 0, 0, 0, 0], "at_400_°C_where_the_cycles_give_no_growth": {"left_on_each_nm2": {"Si*": 15, "C2*": 0.19}}}, "rev-vdW-DF2, if every adsorbate crowds every other": {"50 °C": "no growth of HfSi, with solid HfC favoured", "75 to 125 °C": "no growth of HfSi, with solid C favoured", "150 to 200 °C": "no growth of HfSi, with solid SiC favoured", "225 °C": "no growth of HfSi, with solid HfO2 favoured", "250 to 400 °C": "no growth of HfSi, with solid SiC favoured", "425 to 450 °C": "no growth of HfSi, with solid C favoured", "475 to 550 °C": "no growth of HfSi, with solid SiC favoured", "575 to 650 °C": "no growth of HfSi"}}, "one_simulated_cycle": {"about": "Cycle 100 of rev-vdW-DF2's simulation at 400 °C, on each nm². Only the largest amounts are given.", "doses": [{"dose": "Hf(CH3O)(MeCp)2(CH3)", "gases_given_off_less_taken_up": {}, "left_after_its_purge": {"Si*": 15, "CCHCC*": 1.3, "Hf(cyclo[C(CH2)CHCHCHCH])*": 1.1, "CCHC*": 0.95, "O*": 0.79, "C2*": 0.66}, "change_in_solids": {}}, {"dose": "SiH3CH3", "gases_given_off_less_taken_up": {}, "left_after_its_purge": {"Si*": 15, "CCHCC*": 1.3, "Hf(cyclo[C(CH2)CHCHCHCH])*": 1.1, "CCHC*": 0.95, "O*": 0.79, "C2*": 0.67}, "change_in_solids": {}}]}, "simulated_window_up_to_400_°C": {"rev-vdW-DF2": "none", "r²SCAN+rVV10": "none", "optB88-vdW": "none", "RPBE": "none", "agreement": "No functional has one.", "rev-vdW-DF2, if every adsorbate crowds every other": "none"}}